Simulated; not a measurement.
{"formula": "NbMoSi4", "space_group": "P2", "property": "relaxed structure and formation energy", "method": {"name": "r²SCAN", "program": "dft", "known_error": "On alloys and other crystals with few anions or none in our tests, it missed measured formation enthalpies by 0.05 eV per atom and volumes by 1.5% on average. Its competing phases and elements may have used any of our builds. Put on one zero, their energies agreed within 0.13 meV per atom in nine of ten, but about one magnetic run in fifty ended in another state."}, "notes": ["A learned potential took the relaxation's first steps, and DFT finished it. No distortion of lower symmetry was looked for, except any that an order of spins or orbitals brings, so the crystal may be unstable against one.", "The hull is built from a list of measured and predicted phases of these elements, in the same method. Most of those were relaxed by a learned potential and then loosely by DFT, which in a few left the potential's cell as it was.", "In our tests the cohesive energies of 22 transition metals missed by 0.4 eV per atom on average, and a compound carries its elements' errors in proportion.", "The states at the Fermi level are averaged over about 0.1 eV.", "A label such as Nb1 counts that element's sites, in the structure's order.", "The formation energy is relative to bcc Nb, bcc Mo and diamond Si.", "Our list of phases has no other structure of this formula, so none was compared.", "The relaxed crystal is itself among the listed phases, one from the Materials Project."], "structure": {"cell": {"a": 4.688, "b": 13.068, "c": 4.705, "beta": 119.7}, "sites": [["Nb", "1a", 0, 0, 0], ["Nb", "1a", 0, 0.4988, 0], ["Nb", "1c", 0.5, 0.6659, 0], ["Mo", "1b", 0, 0.3319, 0.5], ["Mo", "1b", 0, 0.8329, 0.5], ["Mo", "1c", 0.5, 0.167, 0], ["Si", "2e", 0.1772, 0.1669, 0.3412], ["Si", "2e", 0.1801, 0.6671, 0.3424], ["Si", "2e", 0.3363, 0.4982, 0.6558], ["Si", "2e", 0.338, 0.8328, 0.1794], ["Si", "2e", 0.3397, 0.9995, 0.6636], ["Si", "2e", 0.3424, 0.3319, 0.1763]], "relaxed_in": "r²SCAN", "before_relaxation": {"source": "a calculated one from the Materials Project", "space_group": "P2", "cell": {"a": 4.722, "b": 13.137, "c": 4.737, "beta": 119.73}, "sites": [["Nb", "1a", 0, 0, 0], ["Nb", "1a", 0, 0.4992, 0], ["Nb", "1c", 0.5, 0.6664, 0], ["Mo", "1b", 0, 0.3324, 0.5], ["Mo", "1b", 0, 0.8332, 0.5], ["Mo", "1c", 0.5, 0.167, 0], ["Si", "2e", 0.1763, 0.1673, 0.3405], ["Si", "2e", 0.1796, 0.6673, 0.3415], ["Si", "2e", 0.3364, 0.4986, 0.6568], ["Si", "2e", 0.338, 0.833, 0.1791], ["Si", "2e", 0.3401, 0.9997, 0.6638], ["Si", "2e", 0.3422, 0.3322, 0.176]]}}, "values": {"formation_energy_eV_per_atom": -0.475, "energy_above_hull_meV_per_atom": 29, "cohesive_energy_eV_per_atom": 5.6, "band_gap_eV": 0.0, "states_at_fermi_level_per_eV_per_atom": 0.28, "unenhanced_sommerfeld_coefficient_mJ_per_K2_per_mol_of_atoms": 0.66, "density_g_per_cm3": 5.99, "volume_Å3_per_atom": 13.91, "magnetic_order": "none", "dimensions_of_bonding": 3, "is_polar": true, "nearest_neighbours_Å": {"Si–Si": 2.53, "Mo–Si": 2.55, "Nb–Si": 2.58}, "neighbours": {"Nb1": "10 Si at 2.58 to 2.75 Å and 4 Mo (2 at 3.20 and 2 at 3.21 Å)", "Nb2 and Nb3": "10 Si at 2.58 to 2.77 Å, 2 Nb at 3.20 Å and 2 Mo at 3.21 Å", "Mo1 and Mo3": "10 Si at 2.55 to 2.76 Å, 2 Mo at 3.20 Å and 2 Nb at 3.20 to 3.21 Å", "Mo2": "10 Si at 2.56 to 2.78 Å and 4 Nb at 3.21 Å", "Si1 and Si6": "5 Si at 2.54 to 2.79 Å, 4 Mo at 2.55 to 2.76 Å and 1 Nb at 2.59 Å", "Si2 and Si3": "5 Si at 2.53 to 2.81 Å, 1 Mo at 2.56 to 2.57 Å and 4 Nb at 2.60 to 2.77 Å", "Si4": "5 Si at 2.53 to 2.77 Å, 2 Nb at 2.58 Å and 3 Mo (1 at 2.67, 1 at 2.70 and 1 at 2.78 Å)", "Si5": "5 Si at 2.54 to 2.77 Å, 2 Mo at 2.58 Å and 3 Nb (1 at 2.69, 1 at 2.71 and 1 at 2.75 Å)"}, "lowest_mixture_of_other_formulas": [{"formula": "MoSi2", "space_group": "I4/mmm", "share_of_atoms": 0.5, "formation_energy_eV_per_atom": -0.471, "structure_is_from": "the Materials Project"}, {"formula": "NbSi2", "space_group": "P6_422", "share_of_atoms": 0.5, "formation_energy_eV_per_atom": -0.535, "structure_is_from": "the Materials Project"}], "energy_above_that_mixture_meV_per_atom": 29}, "notes_on_the_results": {"notes": ["No lower state came from starting with parallel or opposed spins."]}, "run_times": {"relaxation_and_ground_state": ["The learned potential PET-MAD, first guess at the structure, which DFT may not use (18 atoms): 10 s on 4 vCPUs (Intel Xeon).", "r²SCAN single point, 7 runs (18 atoms): from 25 s (40 k-points, spin-polarised) to 69 s (144 k-points, spin-polarised, light settings) on 4 vCPUs, summing to 4.6 min.", "r²SCAN single point, 4 runs (light settings): from 5 s (18 atoms, 144 k-points) to 55 s (36 atoms, 72 k-points, spin-polarised) on 16 vCPUs, summing to 1.8 min.", "r²SCAN single point (36 atoms, 80 k-points, spin-polarised, light settings): 4 s on one H100 GPU.", "r²SCAN relaxation (18 atoms, 160 k-points, 6 steps): 4 s on one H100 GPU.", "r²SCAN single point with band energies (18 atoms, 225 k-points, bands at 286 k-points): 40 s on 16 vCPUs (AMD EPYC).", "Together these used 58 vCPU-minutes and 8 s of an H100."]}}